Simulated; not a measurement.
{"formula": "LaCuAsP", "space_group": "Imm2", "property": "relaxed structure and formation energy", "method": {"name": "r²SCAN", "program": "dft", "known_error": "On compounds other than oxides and halides in our tests, it missed measured formation enthalpies by 0.06 eV per atom and volumes by 1.6% on average. Its competing phases and elements may have used any of our builds. Put on one zero, their energies agreed within 0.13 meV per atom in nine of ten, but about one magnetic run in fifty ended in another state."}, "notes": ["A learned potential took the relaxation's first steps, and DFT finished it. No distortion of lower symmetry was looked for, except any that an order of spins or orbitals brings, so the crystal may be unstable against one.", "The hull is built from a list of measured and predicted phases of these elements, in the same method. Most of those were relaxed by a learned potential and then loosely by DFT, which in a few left the potential's cell as it was.", "In our tests the cohesive energies of 22 transition metals missed by 0.4 eV per atom on average, and a compound carries its elements' errors in proportion.", "The states at the Fermi level are averaged over about 0.1 eV.", "Our list of phases has no other structure of this formula, so none was compared."], "values": {"formation_energy_eV_per_atom": -0.949, "energy_above_hull_meV_per_atom": 62, "cohesive_energy_eV_per_atom": 4.47, "band_gap_eV": 0.0, "states_at_fermi_level_per_eV_per_atom": 0.2, "unenhanced_sommerfeld_coefficient_mJ_per_K2_per_mol_of_atoms": 0.48, "density_g_per_cm3": 6.27, "volume_Å3_per_atom": 20.43, "magnetic_order": "none", "dimensions_of_bonding": 3, "is_polar": true, "nearest_neighbours_Å": {"Cu–P": 2.34, "As–P": 2.36, "La–Cu": 3.11}, "neighbours": {"La": "4 Cu (2 at 3.11 and 2 at 3.20 Å), 5 P (4 at 3.14 and 1 at 3.63 Å) and 5 As (4 at 3.18 and 1 at 3.54 Å)", "Cu": "2 P at 2.34 Å, 2 As at 2.45 Å and 4 La (2 at 3.11 and 2 at 3.20 Å) [CuP₂As₂ tetrahedron, angles 105 to 121°]", "As": "1 P at 2.36 Å, 2 Cu at 2.45 Å and 5 La (4 at 3.18 and 1 at 3.54 Å)", "P": "2 Cu at 2.34 Å, 1 As at 2.36 Å and 5 La (4 at 3.14 and 1 at 3.63 Å)"}, "lowest_mixture_of_other_formulas": [{"formula": "LaCuAs2", "space_group": "Fmm2", "share_of_atoms": 0.5, "formation_energy_eV_per_atom": -0.994, "structure_is_by_analogy": true}, {"formula": "LaCuP2", "space_group": "Pnma", "share_of_atoms": 0.5, "formation_energy_eV_per_atom": -1.028, "structure_is_by_analogy": true}], "energy_above_that_mixture_meV_per_atom": 62}, "structure": {"cell": {"a": 4.07, "b": 4.213, "c": 9.532}, "sites": [["La", "2a", 0, 0, 0], ["Cu", "2b", 0, 0.5, 0.2403], ["As", "2a", 0, 0, 0.3711], ["P", "2a", 0, 0, 0.6189]], "relaxed_in": "r²SCAN", "before_relaxation": {"source": "a calculated one from the Alexandria database", "space_group": "Imm2", "cell": {"a": 4.057, "b": 4.231, "c": 9.616}, "sites": [["La", "2a", 0, 0, 0], ["Cu", "2b", 0, 0.5, 0.2389], ["As", "2a", 0, 0, 0.3684], ["P", "2a", 0, 0, 0.6154]]}}, "notes_on_the_results": {"notes": ["Through its 5 P, La shares edges with 4 La, and corners with 12 La (La–P–La 111 to 138°). That count leaves out Cu and As.", "The formation energy is relative to double hcp La, fcc Cu, black As (not its usual form) and black P (measured enthalpies usually start from red P or else from white P, which lies higher).", "No lower state came from starting with parallel spins.", "Its electrons could fill whole bands, but these overlap the next by at least 1.18 eV."]}, "run_times": {"relaxation_and_ground_state": ["The learned potential PET-MAD, first guess at the structure, which DFT may not use (4 atoms): 11 s on 4 vCPUs (AMD EPYC).", "r²SCAN single point, 4 runs (4 atoms): from 11 s (432 k-points, light settings) to 22 s (432 k-points, spin-polarised, light settings) on 4 vCPUs (Intel Xeon), summing to 65 s.", "r²SCAN relaxation (4 atoms, 480 k-points, 6 steps): 33 s on 4 vCPUs (Intel Xeon).", "r²SCAN relaxation (4 atoms, 2,560 k-points, 5 steps): 30 s on 16 vCPUs (Intel Xeon).", "r²SCAN single point with band energies (4 atoms, 576 k-points, bands at 408 k-points): 32 s on 4 vCPUs (Intel Xeon).", "Together these used 17 vCPU-minutes."]}}